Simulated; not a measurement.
{"formula": "C", "space_group": "P6_3/mmc", "property": "lattice thermal conductivity", "of": {"temperature_K": 600}, "method": {"name": "the phonons' Boltzmann equation with three-phonon, four-phonon and isotope scattering but none by electrons, and wave-like tunnelling between branches, on forces from r²SCAN+rVV10", "program": "The DFT code, phono3py 4.13 and FourPhonon 1.3, with our own scripts for the force constants", "known_error": "In our test of r²SCAN+rVV10 near 300 K on 14 crystals of layers or chains, and none of molecules, it was typically a factor of 1.4 from the measured value, and mostly too high. None of those was a metal or a magnet, or held hydrogen."}, "notes": ["The conductivity is a mean over directions, for the perfect lattice as it is at 0 K, whether or not that survives to this temperature.", "The force constants were fitted to the forces in 84 randomly displaced supercells.", "Across weak bonds the value is the least sure: in three layered crystals, other random supercells moved it by 11 to 24%, and the ratio of the best direction to the worst by up to 37%.", "The strongest bonds set the cubic forces' share, which says little of a loosely held atom.", "The carriers' medians are weighted by the heat that each mode carries, and that of the free path needn't be the product of the other two. These medians follow whichever modes still carry the heat, so more scattering can raise them.", "The carriers' speed along a direction is only its part that way, and the figures that name no direction are of the mean.", "Branches are counted from the lowest at each wavevector.", "The phonons' mesh has 3,969 wavevectors, and a listed mode's share of the heat is that of all its equivalent wavevectors together. The modes nearest Γ also stand for the longer waves that the mesh misses, so their shares, and those of the lowest frequencies, depend on the mesh.", "The grains' walls are taken to scatter every phonon.", "The heat capacity and the diffusivity too are the vibrations' alone.", "The supercells' electrons are smeared by 0.2 eV, which weakens any anomaly that comes from the Fermi surface.", "Wavevectors q are in the reciprocal axes of the conventional cell."], "caution": "Some of these results are doubtful; see the notes after them.", "structure": {"cell": {"a": 2.455, "c": 6.679}, "sites": [["C", "2b", 0, 0, 0.25], ["C", "2c", "1/3", "2/3", 0.25]], "relaxed_in": "r²SCAN+rVV10", "starting_structure": "a measured one from the Crystallography Open Database"}, "values": {"conductivity_W_per_m_K": 410, "conductivity_by_axis_W_per_m_K": {"a": 610, "b": 610, "c": 4.3}, "isotopically_pure_conductivity_W_per_m_K": 420, "conductivity_in_100_nm_grains_W_per_m_K": 220, "lattice_thermal_diffusivity_mm2_per_s": 130, "isochoric_heat_capacity_MJ_per_m3_K": 3.13, "heat_carriers": {"median_free_path_nm": 88, "median_speed_km_per_s": 10, "median_lifetime_ps": 3.6, "percent_of_heat_capacity_that_carries_half_the_heat": 16}, "heat_carriers_along_the_best_direction": {"median_speed_km_per_s": 8.6, "median_lifetime_ps": 3.6, "percent_of_heat_capacity_that_carries_half_the_heat": 8.6}, "heat_carriers_along_the_worst_direction": {"median_speed_km_per_s": 2.3, "median_lifetime_ps": 5.9, "percent_of_heat_capacity_that_carries_half_the_heat": 0.59}, "frequency_below_which_heat_is_carried_cm-1": {"50%": 365, "90%": 757}, "percent_of_heat_by_frequency_cm-1": {"0 to 200": 23, "200 to 300": 16, "300 to 400": 16, "400 to 500": 14, "500 to 600": 8, "600 to 700": 9, "700 to 800": 6, "800 to 900": 3, "900 to 1000": 2, "over 1000": 3}, "percent_of_heat_by_branch": {"1": 21, "2": 17, "3": 18, "4": 15, "5": 11, "6": 12, "7 to 12": 5}, "modes_that_carry_the_most_heat": [{"branch": 3, "at": "q = (1/21, 0, 4/9)", "equivalent_wavevectors": 12, "frequency_cm-1": 110, "speed_km_per_s": 13, "lifetime_ps": 59, "percent_of_heat": 1.1}, {"branch": 4, "at": "q = (1/21, 0, 4/9)", "equivalent_wavevectors": 12, "frequency_cm-1": 111, "speed_km_per_s": 13, "lifetime_ps": 55, "percent_of_heat": 1.0}, {"branch": 3, "at": "q = (1/21, 0, 1/3)", "equivalent_wavevectors": 12, "frequency_cm-1": 113, "speed_km_per_s": 13, "lifetime_ps": 47, "percent_of_heat": 0.8}, {"branch": 2, "at": "q = (1/21, 0, 1/9)", "equivalent_wavevectors": 12, "frequency_cm-1": 106, "speed_km_per_s": 14, "lifetime_ps": 30, "percent_of_heat": 0.8}, {"branch": 6, "at": "q = (1/21, 0, 1/9)", "equivalent_wavevectors": 12, "frequency_cm-1": 170, "speed_km_per_s": 21, "lifetime_ps": 15, "percent_of_heat": 0.8}, {"branch": 3, "at": "q = (1/21, 0, 2/9)", "equivalent_wavevectors": 12, "frequency_cm-1": 114, "speed_km_per_s": 13, "lifetime_ps": 38, "percent_of_heat": 0.7}, {"branch": 2, "at": "q = (1/21, 0, 2/9)", "equivalent_wavevectors": 12, "frequency_cm-1": 106, "speed_km_per_s": 14, "lifetime_ps": 31, "percent_of_heat": 0.7}, {"branch": 3, "at": "q = (1/21, 0, 1/9)", "equivalent_wavevectors": 12, "frequency_cm-1": 115, "speed_km_per_s": 13, "lifetime_ps": 35, "percent_of_heat": 0.6}], "heat_capacity_weighted_anharmonic_linewidth_percent_of_frequency": 0.4, "cubic_forces_at_classical_thermal_displacements_percent_of_harmonic": 11, "four_phonon_percent_of_heat_carrying_phonons_scattering": 7, "tunnelling_percent_of_conductivity": 0}, "measured": ["The measured thermal conductivity of the lattice is 6.5 W/(m K), along c, at room temperature, by time-domain thermoreflectance, on highly ordered pyrolytic graphite (Jiang et al., arXiv:1704.02358, 2017).", "The measured thermal conductivity of the lattice is 1900 ± 240 W/(m K), in the basal plane, at room temperature, by time-domain thermoreflectance, on highly ordered pyrolytic graphite (Jiang et al., arXiv:1704.02358, 2017).", "Defects scatter too, so a real sample's value tends to lie below a perfect crystal's."], "ground_state": {"method": "r²SCAN+rVV10", "program": "dft", "energy_above_hull_meV_per_atom": 0, "magnetic_order": "none"}, "notes_on_the_results": {"notes": ["In r²SCAN+rVV10 the crystal has no gap, or one of under 0.1 eV. Heat that electrons carry, which is most of a good metal's, is left out, and so is their scattering of phonons. In our test, InAs, InSb and black phosphorus, whose calculated gaps are under 0.1 eV, came within 13% of their measured conductivities. Cu, TiC and θ-TaN came within 15% of the lattice's part in published calculations that have that scattering, but W was 4 times as high. Al was about 2 to 3.5 times as high as published even without it.", "The conductivity would be 29% higher without four-phonon scattering, and 37% lower in the relaxation-time approximation. The rise without four-phonon scattering is more than those collisions' share suggests, partly since it rests on modes with little other scattering, which are sampled coarsely.", "A separate calculation of its harmonic spectrum, by frozen waves, found no imaginary mode at its own wavevectors.", "The remaining notes are on the crystal's structure and ground state.", "The ground state's bands, in r²SCAN+rVV10, touch or overlap only slightly, and that functional can close a real gap."]}, "run_times": {"this_property": ["Drawing of randomly displaced supercells: 1 s on 4 vCPUs (AMD EPYC).", "r²SCAN+rVV10 single point, 88 runs: from 7 s (16 atoms, 100 k-points) to 32 s (32 atoms, 160 k-points) on 16 vCPUs, summing to 19 min.", "phono3py and FourPhonon, phonon Boltzmann transport with three-phonon scattering and randomly sampled four-phonon processes, after a fit of force constants to given forces (4 atoms, 3,969 three-phonon q-points): 3.9 min on 16 vCPUs (AMD EPYC).", "Together these used 6.1 vCPU-hours."]}}